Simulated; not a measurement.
{"formula": "KNa2GdI6", "space_group": "C2", "property": "refractive index and optical absorption", "method": {"name": "r²SCAN+rVV10 by independent particles, moved to HSE06's gap, without excitons, local fields, phonons or spin–orbit coupling", "program": "dft", "known_error": "We have no test on magnets, and in our tests on 54 other crystals with direct gaps over 1.2 eV, it missed the refractive index measured below the gap by 3% on average."}, "notes": ["In a magnet one shift for all transitions is crude, and those within an ion's own shell, which colour many such crystals, are missing. If p, d or f levels of I form a band edge, spin–orbit coupling mixes them, which can brighten a weak or forbidden transition, though not one that parity forbids. r²SCAN+rVV10 misplaces the f levels of Gd, so the transitions from or to them are unreliable.", "Spin–orbit coupling, which is left out, narrows the band gap by an estimated 0.49 eV, and may move the onsets by as much.", "The onsets rest on HSE06's gap, which is too narrow in such halides, and leave out excitons, which lower a real edge and so take back part of that error. In our tests on five, that gap lay from 1.5 eV under the measured edge of absorption to 0.3 above it.", "The remaining notes are on the crystal's structure and ground state.", "The gap of a halide in r²SCAN+rVV10 is typically 25 to 35% too narrow, by our tests.", "With spin–orbit coupling a gap in r²SCAN+rVV10 is usually too narrow, so it needn't be nearer the real one than the gap without.", "r²SCAN+rVV10 can choose the wrong magnetic order, or give one to a crystal that really has none."], "caution": "The crystal's structure or ground state is in some doubt; see the notes after the results.", "values": {"refractive_index_at_long_wavelengths": 1.79, "electronic_permittivity": 3.21, "refractive_index_at_589_nm": 1.83, "refractive_index_at_589_nm_by_polarisation": {"perpendicular to the ab plane": 1.82, "along a": 1.84, "along b": 1.84}, "birefringence_at_long_wavelengths": 0.014, "birefringence_at_589_nm": 0.016, "abbe_number": 28, "onset_of_direct_absorption_at_1_per_μm_eV": 4.39, "onset_above_band_gap_eV": 0.26, "onset_of_direct_absorption_at_10_per_μm_eV": 5.33, "direct_absorption_at_589_nm_per_μm": 0, "efficiency_of_an_ideal_solar_cell_0.5_μm_thick_by_direct_absorption_percent": 0.0}, "structure": {"cell": {"a": 7.781, "b": 13.53, "c": 8.424, "beta": 108.77}, "sites": [["K", "2a", 0, 0, 0], ["Na", "2b", 0, 0.159, 0.5], ["Na", "2b", 0, 0.4944, 0.5], ["Gd", "2b", 0, 0.8282, 0.5], ["I", "4c", 0.2421, 0.9871, 0.7228], ["I", "4c", 0.2362, 0.6689, 0.7232], ["I", "4c", 0.2453, 0.8252, 0.2785]], "relaxed_in": "r²SCAN+rVV10", "starting_structure": "a calculated one, made by putting other elements into a structure from the Materials Project or the Crystallography Open Database and relaxing it with the learned potential PET-OMat"}, "ground_state": {"method": "r²SCAN+rVV10", "program": "dft", "energy_above_hull_meV_per_atom": 21, "magnetic_order": "ferromagnetic", "kind_of_order_is_decided_in_this_method": false}, "notes_on_the_results": {"notes": ["Every transition is moved up by 1.51 eV, which makes the least direct gap 4.27 eV, as in HSE06. The band gap in HSE06 is 4.14 eV, and without phonons nothing is absorbed between the two.", "The transition across r²SCAN+rVV10's least direct gap, at Γ, is forbidden or nearly so: its Kane energy 2|p|²/m is under 0.01 eV. The first transition at that point whose mean Kane energy is 1 eV or more lies 1.11 eV higher.", "The polarisations' onsets lie close together: their spread, from where one reaches 1 per μm to where all do, is 0.02 eV.", "Up to 11 eV, the mean ε₂, smoothed by 0.1 eV, has peaks of 0.39 at 4.6 eV, 2.5 at 5.8 eV, 3.0 at 6.6 eV and 6.0 at 8.7 eV.", "The remaining notes are on the crystal's structure and ground state.", "The magnetic order is undecided, since the lowest states are too close to rank with confidence. The spins lie 7.8 Å or more apart and hardly couple, so they would be paramagnetic at all but the lowest temperatures."]}, "run_times": {"this_property": ["HSE06 single point with band energies (10 atoms, 3×3×3 k-mesh, bands at 6 k-points, spin-polarised): 81 s on 16 vCPUs (Intel Xeon 6975P-C).", "r²SCAN+rVV10 single point with independent-particle optics (10 atoms, 96 k-points, 24-point k-mesh for the optics, 159 bands, k·p interpolation between the k-points, spin-polarised): 44 s on 16 vCPUs (AMD EPYC).", "r²SCAN+rVV10 single point with independent-particle optics (10 atoms, 96 k-points, 1 k-point for the optics, 39 empty bands, spin-polarised): 1.9 min on 16 vCPUs (Intel Xeon).", "Together these used 63 vCPU-minutes."]}}